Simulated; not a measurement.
{"material": "amorphous C₅₄Si₄₆ at 2.598 g/cm³", "nominal_atomic_percent": {"C": 54.0, "Si": 46.0}, "how_its_cells_were_made": "Learned potentials (NEPs) cooled 6 melts of about 100 atoms (starting temperature 3700 to 4100 K) at 8.1 to 36 K/ps, at the stated density. Of several coolings of each, the amorphous one of lowest energy was annealed by the learned potential PET-MAD. The amorphous ones were 6 from the NEP fitted to PBEsol. VASP, in r²SCAN+rVV10 without spin, then relaxed each glass's atoms at 0 K. Springs hindered gas molecules from forming while it was hot. The density is an input. So fast a quench leaves far more dangling bonds than a real film has, and the composition may really crystallise or unmix.", "cell": "Number 6 of 6. One cell's values scatter about the glass's.", "atoms_in_the_cell": {"C": 54, "Si": 46}, "structure": {"method": "A learned potential's quench, last relaxed in r²SCAN+rVV10 by our DFT code.", "cubic_cell_side_angstrom": 10.744, "positions_angstrom": {"C": [[3.55, 7.66, 10.43], [4.83, 10.68, 5.34], [10.17, 1.24, 3.03], [8.02, 6.71, 8.36], [8.03, 4.01, 3.55], [0.08, 9.34, 6.54], [1.17, 8.14, 3.48], [10.13, 5.39, 3.12], [8.77, 5.18, 3.0], [7.21, 7.51, 5.32], [10.04, 2.77, 0.25], [2.84, 8.64, 6.1], [5.25, 3.1, 4.45], [4.28, 8.68, 2.7], [2.38, 0.95, 7.08], [6.94, 10.18, 3.24], [8.15, 9.28, 8.67], [7.45, 10.29, 2.0], [4.37, 3.64, 1.49], [5.46, 2.23, 7.63], [1.97, 3.47, 3.57], [1.17, 3.65, 8.38], [3.29, 2.02, 9.91], [5.01, 0.96, 1.93], [2.25, 10.22, 0.84], [4.46, 10.13, 8.53], [5.83, 9.33, 10.74], [5.82, 6.4, 1.46], [2.1, 6.66, 8.36], [6.97, 3.99, 10.17], [1.88, 0.06, 4.1], [0.56, 7.6, 0.46], [10.02, 10.43, 0.35], [5.4, 7.71, 7.85], [8.66, 3.3, 8.12], [7.46, 1.24, 10.26], [9.82, 10.44, 3.49], [6.12, 5.0, 6.52], [1.51, 9.5, 8.98], [3.46, 5.8, 3.71], [9.6, 5.47, 10.29], [7.95, 1.33, 5.35], [8.51, 7.8, 9.08], [8.97, 7.77, 1.72], [3.13, 4.03, 6.52], [6.65, 6.89, 4.1], [4.29, 4.86, 9.24], [7.44, 2.94, 2.4], [10.07, 1.03, 8.25], [1.98, 0.97, 0.95], [1.85, 4.85, 0.46], [0.25, 2.71, 5.59], [1.1, 5.81, 5.61], [8.03, 8.62, 5.53]], "Si": [[4.83, 4.06, 7.48], [4.91, 8.04, 0.93], [1.0, 1.8, 4.0], [8.9, 0.11, 9.59], [1.58, 8.3, 7.5], [3.52, 4.06, 4.68], [6.69, 6.65, 6.98], [6.49, 4.56, 4.79], [10.74, 4.47, 0.4], [3.18, 9.47, 9.89], [4.48, 9.08, 6.86], [10.28, 2.77, 9.02], [3.67, 1.87, 0.95], [4.94, 6.86, 3.22], [3.99, 6.73, 8.84], [6.12, 9.14, 8.93], [2.18, 7.04, 4.7], [9.53, 7.2, 10.67], [5.86, 1.63, 5.74], [8.06, 2.82, 0.55], [7.58, 6.66, 2.42], [2.64, 3.8, 9.69], [5.11, 10.27, 3.39], [8.22, 10.28, 4.55], [10.7, 7.18, 2.32], [5.57, 2.67, 2.63], [9.33, 2.12, 6.67], [2.83, 4.51, 2.18], [1.91, 6.65, 10.38], [8.59, 2.22, 3.7], [9.15, 9.64, 1.84], [0.76, 9.38, 10.71], [9.03, 8.98, 7.01], [0.83, 0.01, 7.79], [2.46, 9.42, 2.67], [0.02, 1.28, 1.13], [6.32, 0.22, 0.69], [5.4, 4.75, 0.21], [2.94, 10.61, 5.59], [6.97, 2.54, 8.9], [0.44, 9.59, 4.51], [0.53, 4.44, 4.48], [3.92, 1.17, 8.33], [1.76, 2.71, 6.84], [1.74, 5.21, 7.24], [8.3, 4.94, 9.13]]}}, "density": {"method": "It's an input.", "g_per_cm3": 2.6}, "pressure": {"method": "The static pressure at that density, in r²SCAN+rVV10 by our DFT code.", "known_error": "It was within 1.5 GPa of VASP's in 19 films. It depends on the quench, and isn't a prediction of a deposited film's stress.", "caution": "Some of these results are doubtful; see the notes after them.", "gpa": -14.6, "notes_on_the_results": {"caution": ["At this density the quenched network is strongly stretched, so the values below aren't those of a film that is free of stress."]}}, "thermal_conductivity": {"method": "Calculated by the harmonic theory of Allen and Feldman, in r²SCAN+rVV10 without spin, by our plane-wave PAW DFT code. That relaxed the cell's atoms again at its volume, to 0.003 eV/Å, and found its force constants by perturbation theory, at 500 eV and the k-point (¼, ¼, ¼). They were interpolated to 4×4×4 wavevectors. The long-ranged forces of the Born charges are left out in this cell, where the filled and empty levels at that k-point, which may be a defect's, lie within 0.5 eV, and the levels there are smeared by 0.05 eV. A mode's diffusivity sums its couplings to the others by the heat flux, and we gave that sum's delta function a Gaussian's standard deviation of 1.7 meV, which is four spacings of the lower half of the modes. The modes have Bose–Einstein statistics, and the structure is frozen at every temperature. Anharmonicity, the long free paths of sound waves, any electrons' heat and a film's interfaces are left out.", "known_error": "It failed its check, and can read far too low. For 17 films of silicon nitride, silicon and carbon at room temperature, it gave a median 0.7 of the measured value, and 0.4 to 1.0 for eight in ten. It told them apart no better than one constant does. Hydrogenated silicon came out at a third of the measured value, and a bulk diamond-like carbon at under a tenth. Three carbon films read 0.8 to 1.5 at room temperature, and 0.4 to 0.9 at 100 K.", "cautions": ["Some of these results are doubtful; see the notes after them."], "at_300_k_w_per_m_k": 1.32, "along_x_y_and_z_at_300_k_w_per_m_k": [1.29, 1.36, 1.32], "by_temperature_w_per_m_k": {"100 K": 0.538, "150 K": 0.856, "200 K": 1.08, "250 K": 1.22, "300 K": 1.32, "400 K": 1.44, "500 K": 1.51, "600 K": 1.55}, "notes_on_the_results": {"cautions": ["In this cell, halving or doubling the Gaussian changes the value at 300 K by 12%.", "In this cell, halving or doubling the Gaussian changes the value at 100 K by 25%."]}}, "run_times": ["r²SCAN+rVV10 relaxation, perturbation theory and Allen–Feldman sums in our DFT code (100 atoms): 514 s on 16 vCPUs (AMD EPYC)."]}